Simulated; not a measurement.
{"formula": "ScInS3", "space_group": "Cmc2_1", "property": "infrared spectrum", "method": {"name": "r²SCAN+rVV10, from the harmonic vibrations at Γ and the Born charges, with the response to a field in r²SCAN", "program": "dft", "known_error": "In our tests of r²SCAN on 200 measured infrared and Raman lines of 41 crystals, half of the frequencies were within 1.6% and nine in ten within 7%, soft ones worst, but no intensity was compared with a measurement."}, "notes": ["By symmetry, the optical modes are 5A2, seen in Raman spectra alone; and 9A1 + 4B1 + 9B2, seen in both Raman and infrared spectra.", "Only a few kinds of bond are examined in naming a mode's motion, so it may also stretch others.", "The lines are at their harmonic, transverse frequencies. Stability away from Γ wasn't calculated. Intensities are areas, averaged over directions and for a mole of the formula as it's written. A relative one has the largest as 100, and is null where symmetry forbids the line. Brackets give the direction of the field that is absorbed. Only the main shares of the kinetic energy are given.", "The remaining notes are on the crystal's structure and ground state.", "The gap in r²SCAN+rVV10 is typically 20 to 30% too narrow, by our tests."], "values": {"infrared_active_lines": 22, "strongest_line_cm-1": 251, "its_intensity_km_per_mol": 778, "total_intensity_km_per_mol": 2623, "highest_polar_longitudinal_frequency_cm-1": 406, "lines": [{"frequency_cm-1": 46, "symmetry": "A1 (∥ c)", "relative_intensity": 0, "raman_active": true, "kinetic_energy": "In 76%, S 22%"}, {"frequency_cm-1": 48, "symmetry": "A2", "relative_intensity": null, "raman_active": true, "kinetic_energy": "In 71%, S 23%"}, {"frequency_cm-1": 58, "symmetry": "B2 (∥ b)", "relative_intensity": 0, "raman_active": true, "kinetic_energy": "In 61%, S 32%"}, {"frequency_cm-1": 86, "symmetry": "B1 (∥ a)", "relative_intensity": 0, "raman_active": true, "kinetic_energy": "In 39%, S 32%, Sc 29%"}, {"frequency_cm-1": 88, "symmetry": "B2 (∥ b)", "relative_intensity": 2, "raman_active": true, "kinetic_energy": "In 41%, S 33%, Sc 26%"}, {"frequency_cm-1": 95, "symmetry": "A2", "relative_intensity": null, "raman_active": true, "kinetic_energy": "Sc 49%, S 38%"}, {"frequency_cm-1": 124, "symmetry": "A1 (∥ c)", "relative_intensity": 0, "raman_active": true, "kinetic_energy": "S 60%, Sc 21%, In 19%"}, {"frequency_cm-1": 144, "symmetry": "A1 (∥ c)", "relative_intensity": 0, "raman_active": true, "kinetic_energy": "Sc 49%, S 45%"}, {"frequency_cm-1": 182, "symmetry": "B2 (∥ b)", "relative_intensity": 2, "raman_active": true, "kinetic_energy": "S 82%, Sc 17%"}, {"frequency_cm-1": 189, "symmetry": "B1 (∥ a)", "relative_intensity": 25, "raman_active": true, "kinetic_energy": "S 86%", "motion": "stretches Sc–S"}, {"frequency_cm-1": 192, "symmetry": "A2", "relative_intensity": null, "raman_active": true, "kinetic_energy": "S 95%", "motion": "stretches Sc–S"}, {"frequency_cm-1": 206, "symmetry": "A1 (∥ c)", "relative_intensity": 5, "raman_active": true, "kinetic_energy": "S 85%"}, {"frequency_cm-1": 228, "symmetry": "A1 (∥ c)", "relative_intensity": 49, "raman_active": true, "kinetic_energy": "S 60%, Sc 35%"}, {"frequency_cm-1": 240, "symmetry": "B2 (∥ b)", "relative_intensity": 10, "raman_active": true, "kinetic_energy": "S 77%"}, {"frequency_cm-1": 249, "symmetry": "B2 (∥ b)", "relative_intensity": 2, "raman_active": true, "kinetic_energy": "S 76%, Sc 17%"}, {"frequency_cm-1": 251, "symmetry": "B1 (∥ a)", "relative_intensity": 100, "raman_active": true, "kinetic_energy": "S 60%, Sc 39%", "motion": "stretches Sc–S"}, {"frequency_cm-1": 253, "symmetry": "A2", "relative_intensity": null, "raman_active": true, "kinetic_energy": "S 61%, Sc 39%", "motion": "stretches Sc–S"}, {"frequency_cm-1": 262, "symmetry": "A1 (∥ c)", "relative_intensity": 48, "raman_active": true, "kinetic_energy": "S 57%, Sc 22%, In 21%", "motion": "stretches Sc–S"}, {"frequency_cm-1": 264, "symmetry": "B2 (∥ b)", "relative_intensity": 1, "raman_active": true, "kinetic_energy": "Sc 64%, S 29%"}, {"frequency_cm-1": 306, "symmetry": "B2 (∥ b)", "relative_intensity": 7, "raman_active": true, "kinetic_energy": "S 67%, In 20%", "motion": "stretches In–S"}, {"frequency_cm-1": 307, "symmetry": "A1 (∥ c)", "relative_intensity": 3, "raman_active": true, "kinetic_energy": "S 83%", "motion": "stretches In–S"}, {"frequency_cm-1": 316, "symmetry": "A2", "relative_intensity": null, "raman_active": true, "kinetic_energy": "S 84%, In 16%", "motion": "stretches In–S"}, {"frequency_cm-1": 317, "symmetry": "B1 (∥ a)", "relative_intensity": 17, "raman_active": true, "kinetic_energy": "S 84%, In 15%", "motion": "stretches In–S"}, {"frequency_cm-1": 321, "symmetry": "A1 (∥ c)", "relative_intensity": 6, "raman_active": true, "kinetic_energy": "S 69%, Sc 23%", "motion": "stretches Sc–S"}, {"frequency_cm-1": 336, "symmetry": "B2 (∥ b)", "relative_intensity": 36, "raman_active": true, "kinetic_energy": "S 76%, Sc 23%", "motion": "stretches Sc–S"}, {"frequency_cm-1": 368, "symmetry": "B2 (∥ b)", "relative_intensity": 0, "raman_active": true, "kinetic_energy": "S 91%", "motion": "stretches In–S and Sc–S"}, {"frequency_cm-1": 372, "symmetry": "A1 (∥ c)", "relative_intensity": 25, "raman_active": true, "kinetic_energy": "S 82%", "motion": "stretches In–S and Sc–S"}]}, "structure": {"cell": {"a": 3.87, "b": 19.009, "c": 6.332}, "sites": [["Sc", "4a", 0, 0.1698, 0], ["In", "4a", 0, 0.3897, 0.0615], ["S", "4a", 0, 0.0602, 0.7466], ["S", "4a", 0, 0.2738, 0.2669], ["S", "4a", 0, 0.3924, 0.682]], "relaxed_in": "r²SCAN+rVV10", "starting_structure": "a calculated one from the Alexandria database"}, "ground_state": {"method": "r²SCAN+rVV10", "program": "dft", "energy_above_hull_meV_per_atom": 52, "magnetic_order": "none"}, "notes_on_the_results": {"notes": ["The Born charges, as means over directions and each element's atoms, are 3.76 for Sc, 2.80 for In and −2.19 for S. A line's dipole needn't follow from the mean Born charges, since their principal values run from 2.62 to 4.57 for Sc, from 2.04 to 3.39 for In and from −3.06 to −1.03 for S."]}, "run_times": {"this_property": ["r²SCAN+rVV10 finite-difference Γ-point phonons with their ground state (10 atoms, 60 k-points): 35 s on 16 vCPUs (AMD EPYC).", "r²SCAN DFPT permittivity and Born charges with their ground state (10 atoms, 60 k-points, further k-points of its own for the field's response): 79 s on 4 vCPUs (Intel Xeon Platinum 8375C).", "Together these used 15 vCPU-minutes."]}}